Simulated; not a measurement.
{"formula": "As2SeS2", "space_group": "P2_1/c", "property": "surface energy and band edges", "of": {"face": "(1 1 0)", "termination": "half a plane of S, with As at 0.48 Å, half a plane of S at 0.93 Å, As at 1.08 Å, S at 1.49 Å, As at 1.63 Å, half a plane of S at 1.84 Å and Se at 1.95 Å beneath it as cut"}, "method": {"name": "r²SCAN+rVV10 on a slab, with HSE06 for the band edges that are marked so", "program": "dft", "known_error": "In our tests on ten faces, ionisation energies were on average 0.4 eV off in HSE06 and 0.8 in r²SCAN, and up to 1.1 and 1.7 too low (MgO), and seven faces' affinities 0.3 and 0.4 eV off on average, and up to 0.9 and 1.2; the surface energy is untested."}, "notes": ["Layers, chains or molecules can stay where the learned potential left them, with forces under the limit, so the outer atoms' moves are unsure.", "The cut isn't flat, but goes round some atoms.", "The cut breaks 1.6 As–Se (2.45 Å) bonds per nm², for the two new faces together.", "The slab is bare and stoichiometric. A learned potential (PET-OMat) chose its cut and starting positions, from which r²SCAN+rVV10 relaxed it, with its middle held. A reconstruction may have been missed.", "The remaining notes are on the crystal's structure and ground state.", "The gap in r²SCAN+rVV10 is typically 20 to 30% too narrow, by our tests."], "caution": "The crystal's structure or ground state is in some doubt; see the notes after the results.", "structure": {"cell": {"a": 4.483, "b": 9.459, "c": 11.922, "beta": 107.48}, "sites": [["As", "4e", 0.053, 0.1288, 0.2786], ["As", "4e", 0.288, 0.673, 0.9832], ["Se", "4e", 0.1803, 0.0825, 0.6633], ["S", "4e", 0.0603, 0.7044, 0.5987], ["S", "4e", 0.3688, 0.6313, 0.3831]], "relaxed_in": "r²SCAN+rVV10", "starting_structure": "a calculated one from the Materials Project", "slab": {"atoms": 100, "thickness_A": 19.5, "surface_cell": {"a": 10.47, "b": 11.92, "gamma": 82.6}}}, "values": {"surface_energy_J_per_m2": 0.34, "ionisation_energy_eV": 5.72, "electron_affinity_eV": 4.49, "ionisation_energy_hse06_eV": 6.03, "electron_affinity_hse06_eV": 4.24, "gap_at_face_eV": 1.23, "tensile_surface_stress_averaged_over_directions_N_per_m": 0.3, "outer_atoms_move_out_from_slab_middle_A": {"S": -0.07}}, "ground_state": {"method": "r²SCAN+rVV10", "program": "dft", "energy_above_hull_meV_per_atom": 20, "magnetic_order": "none"}, "notes_on_the_results": {"notes": ["Another cut of this face gives 0.27 J/m².", "The remaining notes are on the crystal's structure and ground state.", "The crystal's relaxation moved far from the starting structure.", "The crystal lies 20 meV per atom above another structure of this formula, one from our own calculations in space group P2_1/c too but with its atoms arranged differently."]}, "run_times": {"this_property": ["The learned potential PET-OMat, first guess at the structure, which DFT may not use (20 atoms): 12 s on 4 vCPUs (AMD EPYC).", "The learned potential PET-OMat, screening and relaxations of candidate slabs, 3 runs (at most 128 atoms): from 1.8 min (1 face) to 7.1 min (14 faces) on 16 vCPUs, summing to 12 min.", "r²SCAN+rVV10 relaxation in a fixed cell, 10 runs (4 k-points, cell with vacuum): from 30 s (60 atoms, 6 steps) to 4.3 min (60 atoms, 19 steps) on 16 vCPUs, summing to 25 min.", "r²SCAN+rVV10 single point, 17 runs: from 4 s (20 atoms, 36 k-points) to 49 s (60 atoms, 6 k-points, cell with vacuum) on 16 vCPUs, summing to 7.5 min.", "r²SCAN+rVV10 single point (20 atoms, 28 k-points): 27 s on 4 vCPUs (Intel Xeon).", "r²SCAN+rVV10 single point with band energies, 6 runs: from 11 s (20 atoms, 45 k-points, bands at 1 k-point) to 3.1 min (100 atoms, 6 k-points, bands at 12 k-points, cell with vacuum) on 16 vCPUs, summing to 12 min.", "r²SCAN+rVV10 single point with band energies (20 atoms, 20 k-points, bands at 1 k-point): 14 s on 4 vCPUs (Intel Xeon).", "HSE06 single point with band energies (20 atoms, 45 k-points, bands at 2 k-points): 28 s on 32 vCPUs (AMD EPYC).", "HSE06 single point, 5 runs (60 atoms, cell with vacuum): from 1.8 min to 7.4 min (both of those: 4 k-points) on 16 vCPUs, summing to 20 min.", "Together these used 21 vCPU-hours.", "These runs were for 5 cuts of its faces together."]}}